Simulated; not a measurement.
{"formula": "Ta3Nb", "space_group": "Cmcm", "property": "relaxed structure and formation energy", "method": {"name": "r²SCAN", "program": "dft", "known_error": "On alloys and other crystals with few anions or none in our tests, it missed measured formation enthalpies by 0.05 eV per atom and volumes by 1.5% on average. Its competing phases and elements may have used any of our builds. Put on one zero, their energies agreed within 0.13 meV per atom in nine of ten, but about one magnetic run in fifty ended in another state."}, "notes": ["A learned potential took the relaxation's first steps, and DFT finished it. No distortion of lower symmetry was looked for, except any that an order of spins or orbitals brings, so the crystal may be unstable against one.", "The values with spin–orbit coupling rest on a further run, with no atom moved. All the others leave it out.", "The hull is built from a list of measured and predicted phases of these elements, in the same method. Most of those were relaxed by a learned potential and then loosely by DFT, which in a few left the potential's cell as it was.", "In our tests the cohesive energies of 22 transition metals missed by 0.4 eV per atom on average, and a compound carries its elements' errors in proportion.", "The states at the Fermi level are averaged over about 0.1 eV.", "A label such as Ta1 counts that element's sites, in the structure's order.", "The formation energy is relative to bcc Ta and bcc Nb."], "structure": {"cell": {"a": 6.622, "b": 9.342, "c": 4.668}, "sites": [["Ta", "4c", 0, 0.121, 0.25], ["Ta", "8g", 0.2467, 0.3746, 0.25], ["Nb", "4c", 0, 0.6282, 0.25]], "relaxed_in": "r²SCAN", "before_relaxation": {"source": "a calculated one from the Alexandria database", "space_group": "Cmcm", "cell": {"a": 6.653, "b": 9.393, "c": 4.69}, "sites": [["Ta", "4c", 0, 0.1209, 0.25], ["Ta", "8g", 0.2466, 0.3747, 0.25], ["Nb", "4c", 0, 0.6281, 0.25]]}}, "values": {"formation_energy_eV_per_atom": 0.0, "energy_above_hull_meV_per_atom": 8, "cohesive_energy_eV_per_atom": 7.57, "band_gap_eV": 0.0, "states_at_fermi_level_per_eV_per_atom": 1.33, "unenhanced_sommerfeld_coefficient_mJ_per_K2_per_mol_of_atoms": 3.12, "density_g_per_cm3": 14.62, "volume_Å3_per_atom": 18.05, "magnetic_order": "none", "formation_energy_with_spin_orbit_eV_per_atom": -0.002, "band_gap_with_spin_orbit_eV": 0.0, "states_at_fermi_level_with_spin_orbit_per_eV_per_atom": 1.34, "dimensions_of_bonding": 3, "is_polar": false, "nearest_neighbours_Å": {"Ta–Nb": 2.85, "Ta–Ta": 2.85}, "neighbours": {"Ta1": "10 Ta (8 at 2.85 to 2.88 and 2 at 3.25 Å) and 4 Nb at 3.31 Å", "Ta2": "10 Ta (4 at 2.85 to 2.88 and 6 at 3.27 to 3.35 Å) and 4 Nb (3 at 2.85 and 1 at 2.88 Å)", "Nb": "12 Ta (6 at 2.85, 2 at 2.88 and 4 at 3.31 Å) and 2 Nb at 3.34 Å"}, "lowest_mixture_of_other_formulas": [{"formula": "Ta", "space_group": "P-42_1m", "share_of_atoms": 0.583, "formation_energy_eV_per_atom": -0.01, "lies_below_the_elements_reference": true, "structure_is_from": "the Materials Project"}, {"formula": "Ta2Nb3", "space_group": "C2/m", "share_of_atoms": 0.417, "formation_energy_eV_per_atom": -0.005, "structure_is_by_analogy": true}], "energy_above_that_mixture_meV_per_atom": 8}, "notes_on_the_results": {"notes": ["Another structure of this formula, one from OQMD in space group Fm-3m, lies 2 meV per atom above the crystal, which counts as a tie, and has nearly the same volume.", "No lower state came from starting with parallel or opposed spins."]}, "run_times": {"relaxation_and_ground_state": ["The learned potential PET-MAD, first guess at the structure, which DFT may not use (8 atoms): 16 s on 4 vCPUs (Intel Xeon).", "r²SCAN single point, 16 runs (8 atoms): from 12 s (216 k-points, light settings) to 65 s (216 k-points, spin-polarised, light settings) on 4 vCPUs (Intel Xeon), summing to 8.7 min.", "r²SCAN single point, 2 runs (16 atoms, 108 k-points, spin-polarised, light settings): 20 to 27 s each on 16 vCPUs (Intel Xeon).", "r²SCAN relaxation (8 atoms, 256 k-points, 5 steps): 4 s on 16 vCPUs (AMD EPYC).", "r²SCAN single point with band energies (8 atoms, 288 k-points, bands at 260 k-points): 12 s on 16 vCPUs (Intel Xeon).", "r²SCAN single point with density of states (8 atoms, 126 k-points, 1,008-point k-mesh for the density of states): 31 s on 4 vCPUs (Intel Xeon).", "r²SCAN+SOC single point with density of states (8 atoms, 126 k-points, 1,008-point k-mesh for the density of states): 39 s on 16 vCPUs (Intel Xeon).", "Together these used 65 vCPU-minutes."]}}